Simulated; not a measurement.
{"formula": "Tl2O3", "space_group": "Ia-3", "property": "relaxed structure and ground state", "method": {"name": "vdW-DF3-opt2", "program": "VASP 6.6.1", "in_general": "The crystal is relaxed with density functional theory in VASP, a plane-wave PAW code, using vdW-DF3-opt2, a nonlocal van der Waals functional, with spin. DFT starts from a learned potential's guess (PET-MAD or PET-OMat) where that lies near the starting structure, and from the starting structure too where the guess goes far. A few collinear magnetic orders are tried wherever a moment survives, and the relaxation keeps the starting symmetry unless such an order lowers it. All this is at 0 K, for perfectly ordered crystals, without zero-point energy, spin–orbit coupling or a Hubbard U. VASP gives the energies, forces and stresses, and our own optimiser moves the atoms and the cell, with the stress corrected for the finite cutoff."}, "values": {"volume_Å3_per_atom": 15.21, "density_g_per_cm3": 9.97, "formation_energy_eV_per_atom": -0.786, "band_gap_eV": 0.0, "magnetic_order": "none"}, "structure": {"cell": {"a": 10.677}, "sites": [["Tl", "8a", 0, 0, 0], ["Tl", "24d", 0.2826, 0, 0.25], ["O", "48e", 0.0961, 0.1387, 0.6327]], "relaxed_in": "vdW-DF3-opt2", "starting_structure": "a measured one from the Crystallography Open Database", "before_relaxation": {"space_group": "Ia-3", "cell": {"a": 10.536}, "sites": [["Tl", "8a", 0, 0, 0], ["Tl", "24d", 0.2843, 0, 0.25], ["O", "48e", 0.1069, 0.1482, 0.6397]]}}, "measured": ["Measured at an unlisted temperature: a = 10.536 Å (Berastegui et al., Solid State Sciences 6, 433, 2004; COD 1535188). The relaxed volume is 4.1% larger. In the measured cell, the relaxed fractional coordinates put every atom within 0.17 Å of its measured place. One Tl atom's 6 nearest O in the measured crystal lie at a mean of 2.42 Å, and in the relaxed one the same atoms lie at a mean of 2.29 Å. Either the calculation or the measurement may be at fault, since published coordinates are often much less sure than the cell."], "notes_on_the_results": {"notes": ["Relaxed Tl₂O₃: space group Ia-3, 40 atoms in the primitive cell, 15.21 Å³ per atom, 9.97 g/cm³", "Neighbours: Tl1 has 6 O at 2.29 Å [TlO₆ octahedron, angles 80 to 100°]. Tl2 has 6 O (2 at 2.24 and 4 at 2.33 Å). O has 4 Tl (1 at 2.24, 1 at 2.29 and 2 at 2.33 Å). The shortest Tl–Tl distance is 3.54 Å.", "DFT ends in this structure both from the starting structure and from a learned potential's guess.", "Formation energy: −0.786 eV per atom, from hcp Tl (space group P6_3/mmc) and O₂ molecules.", "Magnetism: no moments survive from a start with parallel spins.", "Band gap (vdW-DF3-opt2): none, or under 0.05 eV, as the valence and conduction bands touch or nearly do. The density of states at the Fermi level, averaged over about 0.1 eV, is 0.09 per eV per atom."]}, "run_times": {"this_calculation": ["The learned potential PET-MAD, first guess at the structure, which DFT may not use (40 atoms): 13 s on 4 vCPUs (Intel Xeon).", "VASP, vdW-DF3-opt2 single point, 3 runs (40 atoms): from 2.8 min (2×2×2 k-mesh, spin-polarised, light settings) to 6.2 min (5×5×5 k-mesh) on 32 vCPUs (AMD EPYC), summing to 12 min.", "The learned potential PET-OMat, finite-difference Hessian to precondition DFT's relaxation, 2 runs (40 atoms): 10 s each on 4 vCPUs (AMD EPYC).", "VASP, vdW-DF3-opt2 relaxation, 2 runs (40 atoms): 7.2 min (32 k-points, 3 steps) and 11 min (3×3×3 k-mesh, 5 steps) on 32 vCPUs (AMD EPYC).", "VASP, vdW-DF3-opt2 single point with band energies (40 atoms, 5×5×5 k-mesh, bands at 21 k-points): 12 min on 32 vCPUs (AMD EPYC).", "Together these used 22 vCPU-hours."]}}